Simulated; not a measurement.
{"formula": "AgMnP2S6", "space_group": "C2", "property": "altermagnetism and spin splitting", "method": {"name": "r²SCAN+rVV10", "program": "dft", "known_error": "Its classing of a given order agreed with a second analysis for all 137 antiferromagnets in our tests, so it is as sure as the calculated order and structure."}, "notes": ["The remaining notes are on the crystal's structure and ground state.", "r²SCAN+rVV10 can choose the wrong magnetic order, or give one to a crystal that really has none."], "caution": "The crystal's structure or ground state is in some doubt; see the notes after the results.", "structure": {"cell": {"a": 5.968, "b": 10.615, "c": 6.728, "beta": 104.98}, "sites": [["Ag", "2a", 0, 0, 0], ["Mn", "2a", 0, 0.6768, 0], ["P", "4c", 0.0562, 0.3384, 0.1695], ["S", "4c", 0.2208, 0.5032, 0.2541], ["S", "4c", 0.2351, 0.6829, 0.7574], ["S", "4c", 0.2421, 0.3199, 0.7429]], "relaxed_in": "r²SCAN+rVV10", "starting_structure": "a calculated one, made by putting other elements into a structure from the Materials Project or the Crystallography Open Database and relaxing it with the learned potential PET-OMat"}, "values": {"is_altermagnet": false, "largest_spin_moment_within_a_sphere_μB": 3.85}, "ground_state": {"method": "r²SCAN+rVV10", "program": "dft", "energy_above_hull_meV_per_atom": 9, "magnetic_order": "antiferromagnetic"}, "notes_on_the_results": {"notes": ["In the calculated order, spins are parallel out to 5.97 Å, and opposed in all of the Mn–Mn pairs at 6.09 Å and in all at 6.73 Å. The real crystal's pattern can be another.", "It isn't an altermagnet, since a translation takes one spin's atoms to the other's, which makes the two spins' bands the same at every k-point. None of the orders that were searched is one.", "The remaining notes are on the crystal's structure and ground state.", "Calculated moments can open a gap as narrow as this crystal's in one that is really a metal, as r²SCAN's do in TaSe₂, though a real gap may also be wider."]}}